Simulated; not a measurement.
{"formula": "Sc3Ni2PdSn3", "space_group": "P-62m", "property": "relaxed structure and formation energy", "method": {"name": "r²SCAN", "program": "dft", "known_error": "On alloys and other crystals with few anions or none in our tests, it missed measured formation enthalpies by 0.05 eV per atom and volumes by 1.5% on average. Its competing phases and elements may have used any of our builds. Put on one zero, their energies agreed within 0.13 meV per atom in nine of ten, but about one magnetic run in fifty ended in another state."}, "notes": ["A learned potential took the relaxation's first steps, and DFT finished it. No distortion of lower symmetry was looked for, except any that an order of spins or orbitals brings, so the crystal may be unstable against one.", "The values with spin–orbit coupling rest on a further run, with no atom moved. All the others leave it out.", "The hull is built from a list of measured and predicted phases of these elements, in the same method. Most of those were relaxed by a learned potential and then loosely by DFT, which in a few left the potential's cell as it was.", "In our tests the cohesive energies of 22 transition metals missed by 0.4 eV per atom on average, and a compound carries its elements' errors in proportion.", "The states at the Fermi level are averaged over about 0.1 eV.", "Our list of phases has no other structure of this formula, so none was compared.", "r²SCAN puts grey tin, the reference for Sn, about 0.1 eV per atom too far below white tin, the metal (against the real difference in Mehl et al., arXiv:2010.07168). So a metal's formation energy can be about 0.1 eV too high for each Sn atom, as our fit to measured intermetallics also finds, with a wide scatter. That changes its energy above the hull only where elemental Sn is a competing phase."], "structure": {"cell": {"a": 7.274, "c": 3.599}, "sites": [["Sc", "3f", 0.396, 0, 0], ["Ni", "2d", "1/3", "2/3", 0.5], ["Pd", "1a", 0, 0, 0], ["Sn", "3g", 0.7179, 0, 0.5]], "relaxed_in": "r²SCAN", "before_relaxation": {"source": "a calculated one from the Open Quantum Materials Database", "space_group": "P-62m", "cell": {"a": 7.347, "c": 3.585}, "sites": [["Sc", "3f", 0.3945, 0, 0], ["Ni", "2d", "1/3", "2/3", 0.5], ["Pd", "1a", 0, 0, 0], ["Sn", "3g", 0.7169, 0, 0.5]]}}, "values": {"formation_energy_eV_per_atom": -0.69, "energy_above_hull_meV_per_atom": 45, "cohesive_energy_eV_per_atom": 4.61, "band_gap_eV": 0.0, "states_at_fermi_level_per_eV_per_atom": 0.34, "unenhanced_sommerfeld_coefficient_mJ_per_K2_per_mol_of_atoms": 0.79, "density_g_per_cm3": 7.2, "volume_Å3_per_atom": 18.32, "magnetic_order": "none", "formation_energy_with_spin_orbit_eV_per_atom": -0.69, "band_gap_with_spin_orbit_eV": 0.0, "states_at_fermi_level_with_spin_orbit_per_eV_per_atom": 0.34, "dimensions_of_bonding": 3, "is_polar": false, "nearest_neighbours_Å": {"Ni–Sn": 2.63, "Pd–Sn": 2.73, "Sc–Ni": 2.87}, "neighbours": {"Sc": "4 Ni at 2.87 Å, 1 Pd at 2.88 Å, 6 Sn (2 at 2.95 and 4 at 3.14 Å) and 2 Sc at 3.60 Å", "Ni": "3 Sn at 2.63 Å and 6 Sc at 2.87 Å", "Pd": "6 Sn at 2.73 Å and 3 Sc at 2.88 Å", "Sn": "2 Ni at 2.63 Å, 2 Pd at 2.73 Å and 6 Sc (2 at 2.95 and 4 at 3.14 Å)"}, "shortest_distances_of_other_pairs_Å": {"Sn–Sn": 3.55, "Ni–Ni": 3.6, "Pd–Pd": 3.6}, "lowest_mixture_of_other_formulas": [{"formula": "ScNiSn", "space_group": "Pnma", "share_of_atoms": 0.5, "formation_energy_eV_per_atom": -0.647, "structure_is_from": "the Materials Project"}, {"formula": "Sc3NiPd2Sn3", "space_group": "P-62m", "share_of_atoms": 0.5, "formation_energy_eV_per_atom": -0.825, "structure_is_from": "OQMD"}], "energy_above_that_mixture_meV_per_atom": 45}, "notes_on_the_results": {"notes": ["The formation energy is relative to hcp Sc (ferromagnetic in r²SCAN, unlike the real metal; the moments lower that metal by about 40 meV per Sc atom), ferromagnetic fcc Ni, fcc Pd (ferromagnetic in r²SCAN, unlike the real metal; the moments lower that metal by about 10 meV per Pd atom) and grey Sn.", "No lower state came from starting with parallel or opposed spins."]}, "run_times": {"relaxation_and_ground_state": ["The learned potential PET-OMat, first guess at the structure, which DFT may not use (9 atoms): 12 s on 4 vCPUs (AMD EPYC).", "r²SCAN single point, 10 runs: from 6 s (9 atoms, 250 k-points, light settings) to 35 s (18 atoms, 5×5×5 k-mesh, spin-polarised, light settings) on 4 vCPUs (AMD EPYC), summing to 2.8 min.", "r²SCAN single point (18 atoms, 180 k-points, spin-polarised, light settings): 26 s on 16 vCPUs (AMD EPYC).", "r²SCAN relaxation (9 atoms, 250 k-points, 5 steps): 18 s on 4 vCPUs (AMD EPYC).", "r²SCAN relaxation (9 atoms, 686 k-points, 4 steps): 12 s on 16 vCPUs (AMD EPYC).", "r²SCAN single point with band energies (9 atoms, 396 k-points, bands at 132 k-points): 12 s on 16 vCPUs (AMD EPYC).", "r²SCAN single point with density of states (9 atoms, 128 k-points, 1,024-point k-mesh for the density of states): 12 s on 4 vCPUs (AMD EPYC).", "r²SCAN+SOC single point with density of states (9 atoms, 128 k-points, 1,024-point k-mesh for the density of states): 27 s on 16 vCPUs (AMD EPYC).", "Together these used 34 vCPU-minutes."]}}